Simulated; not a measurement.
{"formula": "Rb3Sb2Br9", "space_group": "P-3m1", "property": "relaxed structure and ground state", "method": {"name": "r²SCAN", "program": "ABINIT 10.8.3", "in_general": "The crystal is relaxed with density functional theory in ABINIT, a plane-wave PAW code, using r²SCAN, a meta-GGA functional, with spin. DFT starts from a learned potential's guess (PET-MAD or PET-OMat) where that lies near the starting structure, and from the starting structure too where the guess goes far. A few collinear magnetic orders are tried wherever a moment survives, and the relaxation keeps the starting symmetry unless such an order lowers it. All this is at 0 K, for perfectly ordered crystals, without zero-point energy, spin–orbit coupling, a Hubbard U or long-range dispersion forces. ABINIT's PAW files are the JTH set, which was made with PBE."}, "structure": {"cell": {"a": 7.871, "c": 9.7}, "sites": [["Rb", "1a", 0, 0, 0], ["Rb", "2d", "1/3", "2/3", 0.3327], ["Sb", "2d", "1/3", "2/3", 0.8096], ["Br", "3e", 0.5, 0, 0], ["Br", "6i", 0.169, 0.831, 0.6603]], "relaxed_in": "r²SCAN", "starting_structure": "a calculated one from the Materials Project", "before_relaxation": {"space_group": "P-3m1", "cell": {"a": 7.853, "c": 9.705}, "sites": [["Rb", "1a", 0, 0, 0], ["Rb", "2d", "1/3", "2/3", 0.3326], ["Sb", "2d", "1/3", "2/3", 0.8093], ["Br", "3e", 0.5, 0, 0], ["Br", "6i", 0.1687, 0.8313, 0.6597]]}}, "values": {"volume_Å3_per_atom": 37.17, "density_g_per_cm3": 3.89, "formation_energy_eV_per_atom": -1.287, "band_gap_eV": 2.06, "least_direct_gap_eV": 2.06, "magnetic_order": "none"}, "notes_on_the_results": {"notes": ["Relaxed Rb₃Sb₂Br₉: space group P-3m1, 14 atoms in the primitive cell, 37.17 Å³ per atom, 3.89 g/cm³", "Neighbours: Rb1 has 12 Br (6 at 3.94 and 6 at 4.02 Å) [RbBr₁₂ cuboctahedron]. Rb2 has 12 Br (3 at 3.89, 6 at 3.94 and 3 at 3.95 Å) [RbBr₁₂ cuboctahedron]. Sb has 6 Br (3 at 2.67 and 3 at 2.93 Å) [SbBr₆ octahedron, angles 84 to 93°]. Br1 has 2 Sb at 2.93 Å (180° apart) and 4 Rb (2 at 3.94 and 2 at 3.95 Å). Br2 has 1 Sb at 2.67 Å and 4 Rb (1 at 3.89, 2 at 3.94 and 1 at 4.02 Å).", "Formation energy: −1.287 eV per atom, from bcc Rb (space group Im-3m), rhombohedral Sb (space group R-3m) and solid Br₂ (space group Cmce).", "Magnetism: no moments survive from a start with parallel spins.", "Band gap (r²SCAN): 2.06 eV, direct, at Γ."]}, "run_times": {"this_calculation": ["ABINIT, r²SCAN single point (14 atoms, 18 k-points, spin-polarised, light settings): 5.1 min on 16 vCPUs (AMD EPYC).", "The learned potential PET-OMat, finite-difference Hessian to precondition DFT's relaxation, 2 runs (14 atoms): 10 to 11 s each on 4 vCPUs (AMD EPYC).", "ABINIT, r²SCAN relaxation, 2 runs (14 atoms, 3 steps): 9.0 min (18 k-points) and 15 min (36 k-points) on 16 vCPUs (AMD EPYC).", "ABINIT, r²SCAN single point with band energies (14 atoms, 18 k-points, bands at 77 k-points): 11 min on 16 vCPUs (AMD EPYC).", "Together these used 11 vCPU-hours."]}}